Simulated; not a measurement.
{"formula": "CeSb", "space_group": "P4/mmm", "property": "plasma frequency and Fermi velocity", "method": {"name": "r²SCAN+rVV10", "program": "The DFT code and BoltzTraP2 26.3.1", "known_error": "In our tests on 28 metals, its plasma frequencies missed the measured ones by 13% in the median and were mostly too high, most of all in the magnets Fe and FeSn, at 1.7 and 2.6 times the measured."}, "notes": ["BoltzTraP2 interpolated the bands from 3660 irreducible k-points. The sums over the Fermi surface are at 300 K, without spin–orbit coupling. The plasma frequency is Drude's, unscreened. All electrons are taken to have one mean free path λ, which isn't calculated. Correlations that make electrons heavier are left out.", "These are the figures of the magnetic order that is given, and can change much with that order.", "Where Ce's 4f states lie at the Fermi level, their correlation can make the real velocity and plasma frequency far lower.", "The remaining notes are on the crystal's structure and ground state.", "A real form can lie above another if it is made at high pressure or temperature. DFT can also misrank two forms, as r²SCAN puts rutile above anatase, and hcp Co above bcc.", "r²SCAN leaves the 4f electron of trivalent Ce at the Fermi level, which can make an insulator a metal. A partly filled 4f shell has several states in r²SCAN, and a calculation can end in one that is up to 0.1 eV per atom above the lowest.", "r²SCAN+rVV10 can give a metal moments that are too large, or that the real one lacks, and can choose the wrong order."], "caution": "The crystal's structure or ground state is in some doubt; see the notes after the results.", "values": {"plasma_frequency_eV": 3.32, "rms_fermi_velocity_1e5_m_per_s": 4.19, "resistivity_times_mean_free_path_1e-16_ohm_m2": 20.5, "lowest_plasma_frequency_eV": 2.15, "highest_plasma_frequency_eV": 4.88, "resistivity_times_mean_free_path_along_best_axis_1e-16_ohm_m2": 10.3, "resistivity_times_mean_free_path_along_worst_axis_1e-16_ohm_m2": 40.3}, "structure": {"cell": {"a": 4.082, "c": 3.475}, "sites": [["Ce", "1a", 0, 0, 0], ["Sb", "1d", 0.5, 0.5, 0.5]], "relaxed_in": "r²SCAN+rVV10", "starting_structure": "a calculated one from the Materials Project"}, "ground_state": {"method": "r²SCAN+rVV10", "program": "dft", "energy_above_hull_meV_per_atom": 245, "magnetic_order": "antiferromagnetic", "kind_of_order_is_decided_in_this_method": false}, "notes_on_the_results": {"notes": ["The plasma frequency is 2.15 eV in the ab plane and 4.88 along c, with a root mean square of 3.32. On their own k-mesh, these sums have 0.69 states per eV and atom at the Fermi level.", "The resistivity times λ is 40.3 × 10⁻¹⁶ Ω m² in the ab plane and 10.3 along c, with a harmonic mean of 20.5.", "The remaining notes are on the crystal's structure and ground state.", "The crystal lies 245 meV per atom above another structure of this formula, one from the Materials Project in space group Fm-3m.", "The magnetic order is undecided, since the lowest states are too close to rank with confidence.", "In its magnetic order, a distortion strains the crystal by up to 0.4%, which is averaged out in the structure that is given.", "The search for the ground state has two passes, and its times and messages cover both. That descent is used where it ends clearly lower. The competing phases had no such descent, so a magnetic one may have a lower state too, which would raise the crystal against it.", "The filling of the orbitals can lower the symmetry, and so split sites and k-points that would be equivalent. The space group, polarity and names of k-points here are those of the structure with any slight distortion averaged out. To within 0.01 Å, the relaxed atoms themselves have the space group P2/m."]}, "run_times": {"this_property": ["r²SCAN+rVV10 single point with band energies, 5 runs (4 atoms, 1,824 k-points, spin-polarised): from 7.4 min to 14 min (both of those: bands at 320 k-points) on 4 vCPUs (Intel Xeon), summing to 49 min.", "r²SCAN+rVV10 single point with band energies, 4 runs (4 atoms, 1,824 k-points, spin-polarised): from 98 s (bands at 1,306 k-points) to 8.1 min (bands at 1,220 k-points) on 16 vCPUs (Intel Xeon), summing to 15 min.", "r²SCAN+rVV10 search for the lowest filling of the orbitals with band energies, 5 runs (4 atoms, 1,824 k-points, spin-polarised): from 3.4 min (bands at 512 k-points) to 4.7 min (bands at 320 k-points) on 4 vCPUs (Intel Xeon), summing to 20 min.", "r²SCAN+rVV10 search for the lowest filling of the orbitals with band energies, 4 runs (4 atoms, 1,824 k-points, spin-polarised): from 2.2 min (bands at 1,220 k-points) to 2.9 min (bands at 1,306 k-points) on 16 vCPUs (Intel Xeon), summing to 10 min.", "BoltzTraP2, band interpolation and Boltzmann transport, 3 runs (4 atoms, 12 bands): from 11 s (1,306 irreducible k-points) to 17 s (512 irreducible k-points) on 4 vCPUs, summing to 44 s.", "BoltzTraP2, band interpolation and Boltzmann transport (4 atoms, 12 bands, 3,660 irreducible k-points): 41 s on 32 vCPUs (Intel Xeon).", "Together these used 12 vCPU-hours."]}}